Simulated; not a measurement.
{"title": "Sn in place of Ge, by its depth in Cl-covered Ge(110)", "sort": "surface segregation", "process": "epitaxy on Ge from the vapour, or its doping, pretreatment or contamination", "equation": "Sn (deep) + Ge (shallow) → Sn (shallow) + Ge (deep)", "surface": "Cl-covered Ge(110): unreconstructed. Each dangling bond bears Cl. That layer is crowded, so taking an atom from it also relieves strain.", "series": [{"series": "surface segregation, as the dopant changes (crystal: Ge; face: (110); cover: Cl)", "what_changes": "the dopant", "here": "Sn"}, {"series": "surface segregation, as the crystal changes (dopant: Sn; face: (110); cover: Cl)", "what_changes": "the crystal", "here": "Ge"}, {"series": "surface segregation, as the face changes (dopant: Sn; crystal: Ge; cover: Cl)", "what_changes": "the face", "here": "(110)"}, {"series": "surface segregation, as the cover changes (dopant: Sn; crystal: Ge; face: (110))", "what_changes": "the cover", "here": "Cl"}], "method": {"slab": "The slab has 9 atomic layers, and was built at the bulk's r²SCAN+rVV10 lattice constants. Its lowest layer is held, as is the underside's ending of H. The top's reconstruction and cover were chosen, and weren't tested against others. The dopant was relaxed from the lattice's sites. No other form, such as an interstitial, was searched for. For this record DFT relaxed all but the 24 held atoms of the slab's 132 (SnGe₁₀₇H₁₂Cl₁₂), in a periodic cell of 12.00 by 11.31 Å at 90° (1.36 nm²) that is 32.5 Å high.", "dft": "Plane-wave PAW DFT in our DFT code, with a cutoff of 510 eV (around which the plane waves fade out), a 2×2 mesh of k-points shifted from Γ by 0.5 and 0.5 of a step, Gaussian smearing of 0.02 eV and a dipole correction. Structures were converged on r²SCAN+rVV10's own forces, to 0.03 eV/Å unless a doubt says otherwise, by our optimiser, in which a learned potential only chooses the next point. Each energy is then a single point with a search for lower electronic states, magnetic ones included. The values in HSE06-D3(BJ), rev-vdW-DF2, RPBE and ωB97M-V are such single points on r²SCAN+rVV10's structures, and not those methods' own minima or saddles. RPBE has no dispersion term, so can put a state that dispersion binds, as it does a large adsorbed molecule, far too high.", "search": "Each slab was relaxed by DFT from the built lattice, with no search for rebuilt forms, so a lower form may exist."}, "known_errors": ["This sort of step missed our check against measurements. Against 6 measured segregation enthalpies on Si(001) and Ge(001), r²SCAN+rVV10 was off by 0.29 eV on average (53% of their mean size), and too low in 4. On the same structures the error was 0.30 eV (53%) in HSE06-D3(BJ), 0.26 eV (47%) in rev-vdW-DF2, 0.28 eV (51%) in RPBE. Of 9 differences over 0.3 eV between those cases, r²SCAN+rVV10 had the right sign in 8, and was off by 0.39 eV (72%) on average. The references are all one laboratory's, from growth that may not have reached equilibrium, and no compound was checked.", "On our structures, mostly of non-metals, VASP's single points repeated 133 of r²SCAN+rVV10's barriers to 0.008 eV on average (1% of their mean size), and 159 reaction energies to 0.012 eV (1%). A finer k-mesh moved such values by under 0.01 eV on average (under 1%), and by 0.17 eV at most.", "Segregation energies can depend more on the k-mesh than that average, where the dopant gives a carrier. A dopant can also give its carrier to the surface's own states, and its energy then needn't have levelled off by the deep reference's layer.", "Energies are electronic ones, extrapolated to no smearing, with no zero-point, thermal or entropy terms and no spin–orbit coupling. They hold for this slab and coverage, and the slab's size wasn't varied for this case."], "values": [{"quantity": "segregation energy to the top atomic layer", "definition": "The neutral slab's energy with the Sn atom there, less that with it in the sixth atomic layer, so it's negative where the shallower site is favoured. There is one Sn atom to 136 Å² of the face, so neither state is the dilute bulk's. In a covered site the Sn atom starts bonded to that site's Cl.", "eV": {"r²SCAN+rVV10": -0.13, "HSE06-D3(BJ)": -0.04, "rev-vdW-DF2": -0.18, "RPBE": -0.18, "ωB97M-V": -0.06}, "agreement": "The slab's 4 methods with dispersion agree on the sign, and span 0.14 eV, or 108% of r²SCAN+rVV10's value. RPBE, without dispersion, has the same sign as r²SCAN+rVV10."}, {"quantity": "segregation energy to the second atomic layer", "definition": "As for the value before, at this site.", "eV": {"r²SCAN+rVV10": -0.06, "HSE06-D3(BJ)": -0.02, "rev-vdW-DF2": -0.11, "RPBE": -0.09, "ωB97M-V": -0.03}, "agreement": "The slab's 4 methods with dispersion agree on the sign, and span 0.09 eV. RPBE, without dispersion, has the same sign as r²SCAN+rVV10."}, {"quantity": "segregation energy to the third atomic layer", "definition": "As for the value before, at this site.", "eV": {"r²SCAN+rVV10": -0.05, "HSE06-D3(BJ)": -0.03, "rev-vdW-DF2": -0.07, "RPBE": -0.06, "ωB97M-V": -0.04}, "agreement": "The slab's 4 methods with dispersion agree on the sign, and span 0.04 eV. RPBE, without dispersion, has the same sign as r²SCAN+rVV10."}, {"quantity": "segregation energy to the fourth atomic layer", "definition": "As for the value before, at this site.", "eV": {"r²SCAN+rVV10": -0.03, "HSE06-D3(BJ)": -0.03, "rev-vdW-DF2": -0.03, "RPBE": -0.03, "ωB97M-V": -0.03}, "agreement": "The slab's 4 methods with dispersion agree on the sign, and span 0.00 eV."}], "states": {"about": "All of these are r²SCAN+rVV10's, unless a key names another method. An atom's number is its place in the cell, and a bonded neighbour is any atom within about 1.3 times the sum of the covalent radii, which at a saddle can be a mere contact. Bader's charges are left out where their basins were doubtful, and on a slab with covalent bonds between like atoms, where their signs can mislead. Löwdin's are on another scale, and are too positive by the electrons that their orbitals miss, as their mean shows. A slab's gap and edges are those of the whole thin slab at its k-points, surface states and underside included, so they aren't the material's own. Those points omit Γ, so they can overstate even the slab's gap, and serve only to compare states. The dipole is the whole cell's, and is positive where its positive end is on top.", "each": [{"state": "Sn in the top atomic layer", "formula": "SnGe₁₀₇H₁₂Cl₁₂", "forms_relaxed_by_dft": 1, "bonded_neighbours_Å": {"Sn8": "Cl131 2.34, Ge4 2.58, Ge5 2.58, Ge20 2.66"}, "loewdin_charges_e": {"Sn8": 0.59, "mean of all atoms": 0.03}, "gap_eV": {"r²SCAN+rVV10": 1.3, "HSE06-D3(BJ)": 1.67}, "band_edges_from_the_vacuum_eV": {"r²SCAN+rVV10": {"highest_filled": -6.53, "lowest_empty": -5.23}, "HSE06-D3(BJ)": {"highest_filled": -6.76, "lowest_empty": -5.09}}, "dipole_e_Å": -1.44, "positions_Å": "Ge4 1.95 4.22 23.13; Ge5 6.05 4.22 23.13; Sn8 4.00 5.74 23.52; Ge20 4.00 7.14 21.25; Cl131 4.00 6.01 25.84"}, {"state": "Sn in the second atomic layer", "formula": "SnGe₁₀₇H₁₂Cl₁₂", "forms_relaxed_by_dft": 1, "bonded_neighbours_Å": {"Sn20": "Ge22 2.58, Ge23 2.58, Ge32 2.63, Ge8 2.63"}, "loewdin_charges_e": {"Sn20": 0.24, "mean of all atoms": 0.03}, "gap_eV": {"r²SCAN+rVV10": 1.31, "HSE06-D3(BJ)": 1.67}, "band_edges_from_the_vacuum_eV": {"r²SCAN+rVV10": {"highest_filled": -6.46, "lowest_empty": -5.16}, "HSE06-D3(BJ)": {"highest_filled": -6.69, "lowest_empty": -5.01}}, "dipole_e_Å": -1.38, "positions_Å": "Ge8 4.00 5.46 23.49; Sn20 4.00 7.06 21.40; Ge22 1.91 8.55 21.15; Ge23 6.09 8.55 21.15; Ge32 4.00 5.60 19.22"}, {"state": "Sn in the third atomic layer", "formula": "SnGe₁₀₇H₁₂Cl₁₂", "forms_relaxed_by_dft": 1, "bonded_neighbours_Å": {"Sn32": "Ge29 2.58, Ge28 2.58, Ge44 2.61, Ge20 2.61"}, "loewdin_charges_e": {"Sn32": 0.25, "mean of all atoms": 0.03}, "gap_eV": {"r²SCAN+rVV10": 1.31, "HSE06-D3(BJ)": 1.67}, "band_edges_from_the_vacuum_eV": {"r²SCAN+rVV10": {"highest_filled": -6.47, "lowest_empty": -5.16}, "HSE06-D3(BJ)": {"highest_filled": -6.69, "lowest_empty": -5.02}}, "dipole_e_Å": -1.39, "positions_Å": "Ge20 4.00 7.16 21.46; Ge28 1.90 4.17 19.19; Ge29 6.10 4.17 19.19; Sn32 4.00 5.66 19.32; Ge44 4.00 7.14 17.18"}, {"state": "Sn in the fourth atomic layer", "formula": "SnGe₁₀₇H₁₂Cl₁₂", "forms_relaxed_by_dft": 1, "bonded_neighbours_Å": {"Sn44": "Ge47 2.58, Ge46 2.58, Ge56 2.60, Ge32 2.60"}, "loewdin_charges_e": {"Sn44": 0.26, "mean of all atoms": 0.03}, "gap_eV": {"r²SCAN+rVV10": 1.31, "HSE06-D3(BJ)": 1.67}, "band_edges_from_the_vacuum_eV": {"r²SCAN+rVV10": {"highest_filled": -6.47, "lowest_empty": -5.16}, "HSE06-D3(BJ)": {"highest_filled": -6.69, "lowest_empty": -5.02}}, "dipole_e_Å": -1.39, "positions_Å": "Ge32 4.00 5.58 19.42; Sn44 4.00 7.07 17.29; Ge46 1.90 8.57 17.21; Ge47 6.10 8.57 17.21; Ge56 4.00 5.59 15.16"}, {"state": "Sn in the sixth atomic layer", "formula": "SnGe₁₀₇H₁₂Cl₁₂", "forms_relaxed_by_dft": 1, "bonded_neighbours_Å": {"Sn68": "Ge71 2.58, Ge70 2.58, Ge80 2.59, Ge56 2.59"}, "loewdin_charges_e": {"Sn68": 0.26, "mean of all atoms": 0.03}, "gap_eV": {"r²SCAN+rVV10": 1.31, "HSE06-D3(BJ)": 1.68}, "band_edges_from_the_vacuum_eV": {"r²SCAN+rVV10": {"highest_filled": -6.47, "lowest_empty": -5.16}, "HSE06-D3(BJ)": {"highest_filled": -6.7, "lowest_empty": -5.02}}, "dipole_e_Å": -1.39, "positions_Å": "Ge56 4.00 5.58 15.39; Sn68 4.00 7.07 13.27; Ge70 1.90 8.57 13.24; Ge71 6.10 8.57 13.24; Ge80 4.00 5.59 11.15"}]}, "run_times": ["r²SCAN+rVV10 relaxation in our DFT code, with the learned potential PET-MAD choosing the steps, 5 runs (132 atoms): 356 to 1,009 s each on 16 vCPUs (AMD EPYC, Intel Xeon).", "r²SCAN+rVV10 single point in our DFT code, with a search for lower electronic states, 5 runs (132 atoms): 309 to 540 s each on 16 vCPUs (AMD EPYC, Intel Xeon, Intel Xeon 6975P-C).", "rev-vdW-DF2 single point in our DFT code, with a search for lower electronic states, 5 runs (132 atoms): 265 to 943 s each on 16 vCPUs (AMD EPYC, Intel Xeon).", "RPBE single point in our DFT code, with a search for lower electronic states, 5 runs (132 atoms): 169 to 343 s each on 16 vCPUs (AMD EPYC, Intel Xeon).", "HSE06-D3(BJ) single point in our DFT code, with a search for lower electronic states, 5 runs (132 atoms): 839 to 2,007 s each on 32 vCPUs (AMD EPYC, Intel Xeon).", "ωB97M-V single point in our DFT code, with a search for lower electronic states, 5 runs (132 atoms): 3,117 to 8,982 s each on 32 vCPUs (AMD EPYC, Intel Xeon)."]}